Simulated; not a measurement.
{"formula": "PaBr4", "space_group": "I4_1/amd", "property": "dielectric response", "method": {"name": "r²SCAN+rVV10 finite displacements for the vibrations and the Born charges, by forces and Berry phases, and HSE06 perturbation theory for the electronic permittivity, at 0 K, in its magnetic order", "program": "dft", "known_error": "In our tests of this method on magnetic insulators in which HSE06 gave a value, most of them with a U, the electronic permittivity was typically 5% from the measured one (12 crystals, whose mean errors reached 10%), and the static one typically 7% (15, many measured at room temperature, whose mean errors reached 21%)."}, "notes": ["Perturbation theory here doesn't take r²SCAN with spin, so the electronic permittivity is HSE06's, on the same structure.", "The indices and the reflectance, at normal incidence, hold well below the gap and above the vibrations, and the polarisability is by Clausius and Mossotti's relation. A single permittivity is a mean over directions, and the single index and the reflectance follow from the mean electronic permittivity. The principal indices are listed lowest first, and the birefringence is their spread.", "Tensors have x along a and y in the plane of a and b, and a Born tensor is that of the atom at its site's listed position, with a row for each direction of the field.", "The listed frequencies are harmonic, at Γ and transverse, with each degenerate set given once, and a negative one is imaginary. Stability away from Γ wasn't calculated.", "The values leave out spin–orbit coupling.", "The remaining notes are on the crystal's structure and ground state.", "Few compounds of Pa have been made, so a missing competing phase is likelier than usual.", "A partly filled 5f shell has several states in r²SCAN, and a calculation can end in one that is up to 0.1 eV per atom above the lowest, with another gap and another ranking of the magnetic orders.", "r²SCAN puts the filled 5f levels of protactinium too high and the empty ones too low, so the real gap may be much wider than r²SCAN's, as it was by 1.5 to 2 eV in our tests of three dioxides.", "With spin–orbit coupling a gap in r²SCAN+rVV10 is usually too narrow, so it needn't be nearer the real one than the gap without.", "r²SCAN+rVV10 can choose the wrong magnetic order, or give one to a crystal that really has none."], "caution": "Some of these results are doubtful; see the notes after them.", "structure": {"origin_choice": 2, "cell": {"a": 8.846, "c": 7.978}, "sites": [["Pa", "4a", 0, 0.75, 0.125], ["Br", "16h", 0, 0.0621, 0.2012]], "relaxed_in": "r²SCAN+rVV10", "starting_structure": "a measured one from the Crystallography Open Database"}, "values": {"static_permittivity": 12.2, "electronic_permittivity": 4.39, "ionic_permittivity": 7.8, "refractive_index": 2.1, "principal_refractive_indices": [1.994, 2.146, 2.146], "birefringence": 0.152, "reflectance_below_the_gap": 0.125, "electronic_polarisability_Å3_per_formula_unit": 19.8, "static_permittivity_tensor": [[14.8, 0, 0], [0, 14.8, 0], [0, 0, 6.89]], "electronic_permittivity_tensor": [[4.6, 0, 0], [0, 4.6, 0], [0, 0, 3.97]], "born_charges_e": [{"site": "Pa", "mean": 5.45, "tensor": [[6.27, 0, 0], [0, 6.27, 0], [0, 0, 3.82]]}, {"site": "Br", "mean": -1.36, "tensor": [[-0.41, 0, 0], [0, -2.72, 0.44], [0, 0.47, -0.95]]}], "infrared_active_frequencies_cm-1": [65, 93, 112, 155, 175], "permittivity_that_each_adds": [3.82, 0.73, 0.95, 2.27, 0.03], "other_optical_frequencies_cm-1": [-7, 38, 46, 50, 56, 78, 83, 111, 123, 124, 134, 180, 183, 195, 203], "highest_polar_longitudinal_frequency_cm-1": 213}, "ground_state": {"method": "r²SCAN+rVV10", "program": "dft", "energy_above_hull_meV_per_atom": 0, "magnetic_order": "antiferromagnetic"}, "notes_on_the_results": {"notes": ["Of the 7.80 that the ions add to the mean permittivity, 3.82 comes from the vibration at 65 cm⁻¹ (kinetic energy 71% Br and 29% Pa), 2.27 from that at 155 cm⁻¹ (71% Br and 29% Pa) and 0.95 from that at 112 cm⁻¹ (58% Br and 42% Pa).", "The lowest optical vibration's kinetic energy is 100% Br, and the highest one's 100% Br.", "The lowest frequency is too near zero to tell whether the crystal would distort, since for such a vibration a real one under 20 cm⁻¹ can't be told from an imaginary one.", "Where the gap without exact exchange is narrow or closed, as it is here, HSE06's electronic permittivity can be far off.", "The structure's symmetry forbids piezoelectricity.", "For comparison, the crystal was relaxed again and calculated wholly in PBEsol, with a U of 4 eV on Pa, without dispersion forces. Its volume there is the same. Its gap on the k-mesh is then 2.71 eV. That gives a mean electronic permittivity of 4.89 and a static one of 11.8, with the lowest vibration at 11 cm⁻¹. That relaxation, and any run in PBEsol with phonons or Berry phases, count in this record's times, but not in its values.", "The remaining notes are on the crystal's structure and ground state.", "The ground state's moments on protactinium are the spins alone, without the orbital moments that spin–orbit coupling brings. The real moments on protactinium, and their order, may be quite different, or they may vanish."]}, "run_times": {"this_property": ["r²SCAN+rVV10 finite-difference Γ-point phonons with their ground state (10 atoms, 72 k-points, spin-polarised): 9.5 min on 16 vCPUs (AMD EPYC).", "r²SCAN+rVV10 single point with Berry-phase polarisation (10 atoms, 5×5×5 k-mesh, spin-polarised): 48 s on 4 vCPUs (AMD EPYC).", "r²SCAN+rVV10 single point with Berry-phase polarisation, 6 runs (10 atoms, 5×5×5 k-mesh, spin-polarised): 48 s to 1.8 min each on 16 vCPUs (AMD EPYC), summing to 7.4 min.", "HSE06 single point (10 atoms, 3×3×3 k-mesh, spin-polarised): 84 s on 16 vCPUs (AMD EPYC).", "HSE06 DFPT permittivity and Born charges with their ground state (10 atoms, 3×3×3 k-mesh, spin-polarised): 8.6 min on 32 vCPUs (AMD EPYC).", "PBEsol+U single point, 5 runs (10 atoms, spin-polarised): from 12 s (3×3×3 k-mesh, light settings) to 40 s (5×5×5 k-mesh) on 4 vCPUs (AMD EPYC), summing to 99 s.", "PBEsol+U search for the lowest filling of the orbitals, 2 runs (10 atoms, 2×2×2 k-mesh, spin-polarised, light settings): 6 to 78 s each on 4 vCPUs (AMD EPYC).", "PBEsol+U relaxation (10 atoms, 3×3×3 k-mesh, spin-polarised, 5 steps): 50 s on 4 vCPUs (AMD EPYC).", "PBEsol+U single point with band energies, 3 runs (10 atoms, 5×5×5 k-mesh, spin-polarised): from 43 s (bands at 9 k-points) to 58 s (bands at 37 k-points) on 4 vCPUs (AMD EPYC), summing to 2.4 min.", "PBEsol+U DFPT Γ-point phonons, permittivity and Born charges with their ground state (10 atoms, 45 k-points, 96-point k-mesh for the field's response in a reduced basis, 240-point k-mesh for the sum of the electric susceptibility, spin-polarised): 3.7 min on 16 vCPUs (Intel Xeon).", "Together these used 11 vCPU-hours."]}}